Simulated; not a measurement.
{"formula": "Ba3Sr7Ca2", "space_group": "Cmmm", "property": "relaxed structure and formation energy", "method": {"name": "r²SCAN", "program": "dft", "known_error": "On alloys and other crystals with few anions or none in our tests, it missed measured formation enthalpies by 0.05 eV per atom and volumes by 1.5% on average. Its competing phases and elements may have used any of our builds. Put on one zero, their energies agreed within 0.13 meV per atom in nine of ten, but about one magnetic run in fifty ended in another state."}, "notes": ["A learned potential took the relaxation's first steps, and DFT finished it. No distortion of lower symmetry was looked for, except any that an order of spins or orbitals brings, so the crystal may be unstable against one.", "The hull is built from a list of measured and predicted phases of these elements, in the same method. Most of those were relaxed by a learned potential and then loosely by DFT, which in a few left the potential's cell as it was.", "The states at the Fermi level are averaged over about 0.1 eV.", "A label such as Ba1 counts that element's sites, in the structure's order.", "The formation energy is relative to bcc Ba, fcc Sr (ferromagnetic in r²SCAN, unlike the real metal; the moments lower that metal by about 8 meV per Sr atom) and fcc Ca.", "Our list of phases has no other structure of this formula, so none was compared."], "caution": "Some of these results are doubtful; see the notes after them.", "values": {"formation_energy_eV_per_atom": 0.047, "energy_above_hull_meV_per_atom": 60, "cohesive_energy_eV_per_atom": 1.86, "band_gap_eV": 0.0, "states_at_fermi_level_per_eV_per_atom": 0.83, "unenhanced_sommerfeld_coefficient_mJ_per_K2_per_mol_of_atoms": 1.96, "density_g_per_cm3": 2.65, "volume_Å3_per_atom": 57.7, "magnetic_order": "ferromagnetic", "kind_of_order_is_decided_in_this_method": false, "net_moment_μB_per_formula_unit": 1.3, "dimensions_of_bonding": 3, "is_polar": false, "nearest_neighbours_Å": {"Sr–Ca": 3.83, "Sr–Sr": 3.95, "Ba–Sr": 4.12, "Ba–Ba": 4.34}, "neighbours": {"Ba1": "12 Sr (4 at 4.12, 4 at 4.70 and 4 at 4.83 Å) and 2 Ba at 4.34 Å", "Ba2": "2 Ba at 4.34 Å, 4 Ca at 4.42 Å and 8 Sr (2 at 4.60, 2 at 4.61 and 4 at 4.69 Å)", "Sr1": "6 Sr (4 at 3.97 and 2 at 4.34 Å) and 4 Ba at 4.12 Å", "Sr2": "2 Ca at 3.96 Å, 8 Sr (2 at 3.97, 4 at 4.21 and 2 at 4.34 Å) and 2 Ba at 4.83 Å [anticuboctahedron]", "Sr3": "6 Sr (4 at 4.21 and 2 at 4.34 Å), 2 Ca at 4.29 Å and 4 Ba (2 at 4.61 and 2 at 4.70 Å) [anticuboctahedron]", "Sr4": "1 Ca at 3.83 Å, 4 Sr (2 at 3.95 and 2 at 4.34 Å) and 6 Ba (2 at 4.60 and 4 at 4.69 Å)", "Ca": "5 Sr (1 at 3.83, 2 at 3.96 and 2 at 4.29 Å), 2 Ca at 4.34 Å and 4 Ba at 4.42 Å"}, "lowest_mixture_of_other_formulas": [{"formula": "BaSr", "space_group": "C2/m", "share_of_atoms": 0.5, "formation_energy_eV_per_atom": -0.016, "structure_is_by_analogy": true}, {"formula": "Sr2Ca", "space_group": "P-3m1", "share_of_atoms": 0.5, "formation_energy_eV_per_atom": -0.01, "structure_is_from": "our own calculations"}], "energy_above_that_mixture_meV_per_atom": 60}, "structure": {"cell": {"a": 7.014, "b": 45.491, "c": 4.34}, "sites": [["Ba", "2a", 0, 0, 0], ["Ba", "4i", 0, 0.1809, 0], ["Sr", "2c", 0.5, 0, 0.5], ["Sr", "4i", 0, 0.4269, 0], ["Sr", "4j", 0, 0.0915, 0.5], ["Sr", "4j", 0, 0.27, 0.5], ["Ca", "4j", 0, 0.3541, 0.5]], "relaxed_in": "r²SCAN", "before_relaxation": {"source": "a calculated one from the Alexandria database", "space_group": "Cmmm", "cell": {"a": 6.937, "b": 45.4, "c": 4.279}, "sites": [["Ba", "2a", 0, 0, 0], ["Ba", "4i", 0, 0.1811, 0], ["Sr", "2c", 0.5, 0, 0.5], ["Sr", "4i", 0, 0.4275, 0], ["Sr", "4j", 0, 0.0906, 0.5], ["Sr", "4j", 0, 0.2713, 0.5], ["Ca", "4j", 0, 0.3553, 0.5]]}}, "notes_on_the_results": {"notes": ["The magnetic order is undecided, since a rougher run with opposed spins, which are slight within the atomic spheres, ended near or below parallel spins and wasn't followed up. DFT often gives a metal weak moments that the real one lacks, so this one's may not be real."]}, "run_times": {"relaxation_and_ground_state": ["The learned potential PET-MAD, first guess at the structure, which DFT may not use (12 atoms): 9 s on 4 vCPUs (AMD EPYC).", "r²SCAN single point, 3 runs (12 atoms): from 17 s (50 k-points, light settings) to 74 s (50 k-points, spin-polarised, light settings) on 4 vCPUs (AMD EPYC), summing to 2.2 min.", "r²SCAN single point, 9 runs (spin-polarised, light settings): from 23 s (12 atoms, 60 k-points) to 2.1 min (24 atoms, 48 k-points) on 16 vCPUs, summing to 7.3 min.", "r²SCAN relaxation, 4 runs (12 atoms): from 16 s (144 k-points, 2 steps) to 70 s (144 k-points, spin-polarised, 2 steps) on 16 vCPUs (AMD EPYC), summing to 2.9 min.", "r²SCAN single point with band energies (12 atoms, 144 k-points, bands at 84 k-points, spin-polarised): 74 s on 16 vCPUs (AMD EPYC).", "Together these used 3.2 vCPU-hours."]}}